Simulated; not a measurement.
{"formula": "Ba(VO)2(HSeO3)2(SeO3)2", "space_group": "P2_1/c", "property": "Bader charges", "method": {"name": "r²SCAN+U (U = 1 eV on V), with Bader's analysis of the density", "program": "our DFT code", "known_error": "In our tests on over 100 crystals, our DFT code's and VASP's mean charges of an element differed by 0.01 e in the median, and by about 0.3 e at most, in perchlorates, where our DFT code's match a calculation with all the electrons."}, "notes": ["Sites are numbered by element in the order of the structure's list, and are given only where an element's atoms differ by 0.05 e or more.", "A Bader charge is not an oxidation state: in a salt it's usually smaller, and in an alloy it also counts how the atoms share the space.", "Our own script averages the atoms' charges, and gives any maximum of the density on a bond between two like atoms of a non-metal or metalloid to those atoms.", "The remaining notes are on the crystal's structure and ground state.", "r²SCAN+U can choose the wrong magnetic order, or give one to a crystal that really has none.", "A U can give moments to a compound with one d electron that really has none, as it does the metal SrVO₃, and VO₂, whose ions really pair."], "caution": "The crystal's structure or ground state is in some doubt; see the notes after the results.", "structure": {"cell": {"a": 9.72, "b": 7.062, "c": 9.888, "beta": 116.5}, "sites": [["Ba", "2a", 0, 0, 0], ["V", "4e", 0.2053, 0.0248, 0.4463], ["H", "4e", 0.3731, 0.0834, 0.0563], ["Se", "4e", 0.1868, 0.0068, 0.7547], ["Se", "4e", 0.4432, 0.078, 0.3106], ["O", "4e", 0.0051, 0.5648, 0.2187], ["O", "4e", 0.1535, 0.1522, 0.6036], ["O", "4e", 0.195, 0.6896, 0.997], ["O", "4e", 0.2205, 0.1609, 0.8983], ["O", "4e", 0.2718, 0.5204, 0.7835], ["O", "4e", 0.4275, 0.0875, 0.583], ["O", "4e", 0.4447, 0.4961, 0.6423]], "relaxed_in": "r²SCAN+U (U = 1 eV on V)", "starting_structure": "a calculated one from the Materials Project"}, "values": {"mean_charges_e": {"Ba": 1.71, "V": 2.15, "H": 0.65, "Se": 2.11, "O": -1.12}, "charges_of_unlike_sites_e": {"O1": -1.18, "O2": -1.16, "O3": -0.9, "O4": -1.19, "O5": -1.15, "O6": -1.15, "O7": -1.14}, "mean_basin_volumes_Å3": {"Ba": 23.9, "V": 7.4, "H": 1.4, "Se": 14.9, "O": 14.4}}, "ground_state": {"method": "r²SCAN+U", "program": "our DFT code", "energy_above_hull_meV_per_atom": 0, "magnetic_order": "ferromagnetic", "kind_of_order_is_decided_in_this_method": false}, "notes_on_the_results": {"notes": ["The remaining notes are on the crystal's structure and ground state.", "The magnetic order is undecided, since the lowest states are too close to rank with confidence.", "The gap depends on the order: in r²SCAN+U and on the same k-points, another state, with opposed spins and no net moment, has a gap that is 0.08 eV wider."]}, "run_times": {"this_property": ["Our DFT code, r²SCAN+U single point with Bader charges (46 atoms, 72 k-points, spin-polarised): 2.0 min on 16 vCPUs (AMD EPYC)."]}}